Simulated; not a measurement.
{"formula": "LaMnGa6", "space_group": "P4/mmm", "property": "magnetic ground state among collinear orders", "method": {"name": "r²SCAN", "program": "dft", "known_error": "On metals of V to Ni other than oxides and halides in our tests, it told rightly whether a magnet has a net moment or is an antiferromagnet in 82 of 96, made strong magnets' net moments 14% too large on average, and gave moments to 13 of 22 that have no magnetic order. Its competing phases and elements may have used any of our builds. Put on one zero, their energies agreed within 0.13 meV per atom in nine of ten, but about one magnetic run in fifty ended in another state."}, "notes": ["The moments are spins alone, and a site's is that within a sphere whose radius is about 0.4 of its atom's shortest bond.", "A label such as Ga2 counts that element's sites, in the structure's order.", "Moments that are too large can reverse the polarisation's sign, as they do in iron.", "In our tests r²SCAN made most magnetic metals' net moments too large, a few by over half. A weak moment can be several times too large, and even a large one may not be real."], "caution": "Some of these results are doubtful; see the notes after them.", "values": {"magnetic_order": "ferromagnetic", "kind_of_order_is_decided_in_this_method": true, "net_moment_μB_per_formula_unit": 3.06, "magnetisation_T": 0.24, "site_moments_μB": {"La": -0.06, "Mn": 3.17, "Ga2": -0.03}, "spin_polarisation_at_fermi_level_percent": -13, "list_of_orders": [{"order": "parallel spins", "energy_meV_per_magnetic_atom": 0}, {"order": "spins opposed in none of the Mn–Mn pairs at 4.27 Å and half at 8.31 Å", "energy_meV_per_magnetic_atom": 16.4}, {"order": "spins opposed in none of the Mn–Mn pairs at 4.27 Å and all at 8.31 Å", "energy_meV_per_magnetic_atom": 18.8}, {"order": "spins opposed in half of the Mn–Mn pairs at 4.27 Å and all at 8.31 Å", "energy_meV_per_magnetic_atom": 25}, {"order": "spins opposed in all of the Mn–Mn pairs at 4.27 Å and all at 8.31 Å", "energy_meV_per_magnetic_atom": 82}]}, "structure": {"cell": {"a": 4.281, "c": 8.277}, "sites": [["La", "1a", 0, 0, 0], ["Mn", "1b", 0, 0, 0.5], ["Ga", "2h", 0.5, 0.5, 0.1474], ["Ga", "4i", 0, 0.5, 0.3267]], "relaxed_in": "r²SCAN", "starting_structure": "a calculated one from the Alexandria database"}, "ground_state": {"method": "r²SCAN", "program": "dft", "energy_above_hull_meV_per_atom": 31}, "notes_on_the_results": {"notes": ["By their coarse meshes of k-points, the list's energies can be several meV off.", "The polarisation is averaged over about 0.1 eV, and is negative since it favours the minority spin.", "This is the lowest state found from seven collinear starts. The list's distances and energies, per Mn, are from rougher runs with fewer k-points, on the structure relaxed from parallel spins. With the two compared states relaxed and with the full k-points, the best other state of short period (spins opposed in none of the pairs at 4.27 Å and all at 8.31 Å) lies 16.1 meV per Mn higher. An order that turns over less often, as with two layers up and two down, or unevenly, as with one spin in four, lies closer to parallel spins, at +14.1 meV per Mn with the full k-points, but isn't counted as the best other state. The list leaves out further states, from +57 up."]}}